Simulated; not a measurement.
{"formula": "Ti2RhCu", "space_group": "P4/mmm", "property": "Bader charges", "method": {"name": "r²SCAN, with Bader's analysis of the density", "program": "our DFT code", "known_error": "In our tests on over 100 crystals, our DFT code's and VASP's mean charges of an element differed by 0.01 e in the median, and by about 0.3 e at most, in perchlorates, where our DFT code's match a calculation with all the electrons."}, "notes": ["A Bader charge is not an oxidation state: in a salt it's usually smaller, and in an alloy it also counts how the atoms share the space.", "Our own script averages the atoms' charges, and gives any maximum of the density on a bond between two like atoms of a non-metal or metalloid to those atoms.", "Electrons between the atoms, as in an electride, count as an atom's unless the density has a maximum there."], "caution": "The crystal's structure or ground state is in some doubt; see the notes after the results.", "structure": {"cell": {"a": 2.983, "c": 6.522}, "sites": [["Ti", "2g", 0, 0, 0.2536], ["Rh", "1c", 0.5, 0.5, 0], ["Cu", "1d", 0.5, 0.5, 0.5]], "relaxed_in": "r²SCAN", "starting_structure": "a calculated one from the Alexandria database"}, "values": {"mean_charges_e": {"Ti": 1.33, "Rh": -1.52, "Cu": -1.15}, "mean_basin_volumes_Å3": {"Ti": 10.3, "Rh": 20.4, "Cu": 17.0}}, "ground_state": {"method": "r²SCAN", "program": "our DFT code", "energy_above_hull_meV_per_atom": 65, "magnetic_order": "antiferromagnetic"}, "notes_on_the_results": {"notes": ["The remaining notes are on the crystal's structure and ground state.", "DFT often gives a metal weak moments that the real one lacks, so this one's may not be real."]}, "run_times": {"this_property": ["Our DFT code, r²SCAN single point with Bader charges (4 atoms, 3,388 k-points, spin-polarised): 2.3 min on 4 vCPUs (Intel Xeon)."]}}